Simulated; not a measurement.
{"formula": "RbNa3Ag2Bi2", "space_group": "Pm", "property": "effective masses", "method": {"name": "r²SCAN+rVV10 without spin–orbit coupling or phonons, as the bare bands' conductivity masses, averaged over each edge's carriers at 300 K", "program": "The DFT code and BoltzTraP2 26.3.1"}, "notes": ["A carrier's mass is the harmonic mean over directions.", "The distance to the next band is the least at one k-point, among the states within 0.1 eV of the edge.", "Spin–orbit coupling on its heavy atoms can change the masses markedly.", "Coordinates of k are in the reciprocal axes of the conventional cell.", "The remaining notes are on the crystal's structure and ground state.", "The ground state's two gaps alone don't show whether spin–orbit coupling has inverted the bands.", "With spin–orbit coupling a gap in r²SCAN+rVV10 is usually too narrow, unless the bands are inverted, so it needn't be nearer the real one than the gap without."], "caution": "Some of these results are doubtful; see the notes after them.", "structure": {"cell": {"a": 5.986, "b": 5.823, "c": 7.026, "beta": 101.28}, "sites": [["Rb", "1a", 0, 0, 0], ["Na", "1a", 0.3923, 0, 0.6638], ["Na", "1b", 0.1109, 0.5, 0.3458], ["Na", "1b", 0.7502, 0.5, 0.6671], ["Ag", "2c", 0.5666, 0.2531, 0.1901], ["Bi", "1a", 0.8462, 0, 0.4789], ["Bi", "1b", 0.3161, 0.5, 0.8808]], "relaxed_in": "r²SCAN+rVV10", "starting_structure": "a calculated one from the Open Quantum Materials Database"}, "values": {"electron_mass_mₑ": 0.19, "electron_masses_by_direction_mₑ": {"along b": 0.15, "at 10° from [101]": 0.18, "along [10−1]": 0.27}, "electron_density_of_states_mass_mₑ": 0.18, "effective_density_of_conduction_states_at_300_K_per_cm3": 2e+18, "conduction_bottom_at": "Γ", "distance_to_the_next_conduction_band_eV": 0.67, "hole_mass_mₑ": 0.61, "hole_masses_by_direction_mₑ": {"along b": 0.25, "along [101]": 1.6, "at 8° from [10−1]": 2.7}, "hole_density_of_states_mass_mₑ": 1.1, "effective_density_of_valence_states_at_300_K_per_cm3": 2.9e+19, "valence_top_at": "zone-boundary point k = (0, 0, 0.5)", "distance_to_the_next_valence_band_eV": 0.09}, "ground_state": {"method": "r²SCAN+rVV10", "program": "dft", "energy_above_hull_meV_per_atom": 54, "magnetic_order": "none"}, "notes_on_the_results": {"notes": ["Spin–orbit coupling may invert these bands, which would make these masses false.", "The remaining notes are on the crystal's structure and ground state.", "At its size, the gap in r²SCAN+rVV10 is typically 20 to 40% too narrow, by our tests, and can be under half the real one."], "on_the_method": {"known_error": "Spin–orbit coupling takes much of this crystal's gap, so these masses can be far off, which our tests don't cover."}}, "run_times": {"this_property": ["r²SCAN+rVV10 single point with band energies, 6 runs (8 atoms, 90 k-points): from 8 s (bands at 66 k-points) to 39 s (bands at 320 k-points) on 16 vCPUs (Intel Xeon), summing to 2.6 min.", "BoltzTraP2, band interpolation and Boltzmann transport (8 atoms, 4 bands, 734 irreducible k-points): 22 s on 4 vCPUs (AMD EPYC).", "Together these used 43 vCPU-minutes."]}}